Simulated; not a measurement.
{"formula": "K2WOCl5", "space_group": "I4mm", "property": "band gap and magnetic moments under pressure", "method": {"name": "r²SCAN+U+rVV10 (U = 3 eV on W), from cells of slightly less and more volume with the shape and atoms relaxed, at 0 K", "program": "dft", "known_error": "In our tests of r²SCAN on nine mostly stiff crystals without moments, the gap's dE/d ln V was on average 1.0 eV from the measured one and its dE/dP 7 meV per GPa, though a soft crystal's error per GPa can be many times that, and those tests say nothing of a magnet's slopes."}, "notes": ["The slopes leave out spin–orbit coupling, which can change them.", "The remaining notes are on the crystal's structure and ground state.", "The magnetic orders were compared without spin–orbit coupling, which is strong on W, and can change which is lowest.", "r²SCAN+U+rVV10 can choose the wrong magnetic order, or give one to a crystal that really has none.", "A U can give moments to a compound with one d electron that really has none, as it does the metal SrVO₃, and VO₂, whose ions really pair."], "caution": "Some of these results are doubtful; see the notes after them.", "values": {"gap_slope_with_pressure_meV_per_GPa": -38.5, "gap_slope_with_log_volume_eV": 0.72, "least_direct_gap_slope_with_log_volume_eV": 0.72, "log_moment_slope_with_log_volume": 0.09, "hydrostatic_bulk_modulus_GPa": 18.7}, "structure": {"cell": {"a": 6.925, "c": 9.291}, "sites": [["K", "4b", 0, 0.5, 0], ["W", "2a", 0, 0, 0.2273], ["O", "2a", 0, 0, 0.0436], ["Cl", "2a", 0, 0, 0.4976], ["Cl", "8c", 0.2442, 0.2442, 0.2522]], "relaxed_in": "r²SCAN+U+rVV10 (U = 3 eV on W)", "starting_structure": "a calculated one from the Alexandria database"}, "ground_state": {"method": "r²SCAN+U+rVV10", "program": "dft", "energy_above_hull_meV_per_atom": 0, "band_gap_eV": 3.03, "band_gap_with_spin_orbit_eV": 2.93, "magnetic_order": "antiferromagnetic"}, "notes_on_the_results": {"notes": ["With 2% less and more volume (steps of 0.02 in ln V), and the shape and atoms relaxed, in the same magnetic order, the pressure changes by +0.40 and −0.35 GPa, which is a bulk modulus of 18.7 GPa. Each 1% of volume changes a by 0.30% and c by 0.39%.", "The r²SCAN+U+rVV10 gap changes by −15 meV when squeezed and by +14 meV when stretched, so dE/d ln V is 0.72 eV and dE/dP is −38.5 meV per GPa.", "The gap stays direct, so the least direct gap has nearly the same slope.", "The integral of the spin density's size, which is 0.14 μB per atom, changes by −0.18% when squeezed and by +0.17% when stretched, so d ln m/d ln V is 0.09.", "A small strain leads to a lower energy, so the structure may be unstable, and these results are for it with its symmetry kept.", "A slope of under 1 eV in the volume is within the method's error, so even its sign is unsure.", "The remaining notes are on the crystal's structure and ground state.", "The gap in r²SCAN+U+rVV10 may be too narrow, but a U on Mo or W can also open a gap in a crystal that is really a metal."]}, "run_times": {"this_property": ["r²SCAN+U+rVV10 relaxation in a fixed cell, 8 runs (18 atoms, 108 k-points, spin-polarised): from 20 s to 2.0 min (both of those: 3 steps) on 16 vCPUs, summing to 9.2 min.", "r²SCAN+U+rVV10 single point with band energies, 3 runs (18 atoms, 108 k-points, spin-polarised): from 28 s (bands at 27 k-points) to 50 s (bands at 51 k-points) on 16 vCPUs (Intel Xeon), summing to 1.9 min.", "Together these used 3.0 vCPU-hours."]}}